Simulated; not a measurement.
{"formula": "Y2AuGa", "space_group": "Amm2", "property": "electric field gradients and quadrupole couplings", "method": {"name": "r²SCAN", "program": "dft", "known_error": "These runs use's own PAW data, which differ from the ground state's."}, "notes": ["The gradients are for atoms at rest. Vzz is the tensor's principal value of largest size. A coupling is the size of eQVzz/h, for the isotope's tabulated quadrupole moment Q (Stone, IAEA, INDC(NDS)-0833, 2021). A site's number counts its element's sites in the structure's order.", "Spin–orbit coupling is left out, which can move the gradients at and beside Au. In our tests it moved some heavy elements' by next to nothing, and Bi's in Bi₂Se₃ by over half."], "caution": "Some of these results are doubtful; see the notes after them.", "structure": {"cell": {"a": 4.461, "b": 3.853, "c": 11.091}, "sites": [["Y", "2a", 0, 0, 0], ["Y", "2b", 0.5, 0, 0.2826], ["Au", "2a", 0, 0, 0.7208], ["Ga", "2b", 0.5, 0, 0.5599]], "relaxed_in": "r²SCAN", "starting_structure": "a calculated one from the Open Quantum Materials Database"}, "values": {"sites": {"Y1": {"Vzz_1e21_V_per_m2": 1.01, "asymmetry": 0.83}, "Y2": {"Vzz_1e21_V_per_m2": -1.59, "asymmetry": 0.92}, "Au": {"Vzz_1e21_V_per_m2": 27.3, "asymmetry": 0.26, "Vzz_axis": "along b", "isotope": "197Au", "quadrupole_coupling_size_MHz": 361, "highest_NQR_line_MHz": 183}, "Ga": {"Vzz_1e21_V_per_m2": 4.84, "asymmetry": 0.46, "isotope": "69Ga", "quadrupole_coupling_size_MHz": 20.0, "highest_NQR_line_MHz": 10.4}}}, "ground_state": {"method": "r²SCAN", "program": "dft", "energy_above_hull_meV_per_atom": 32, "magnetic_order": "none"}, "notes_on_the_results": {"notes": ["By Löwdin's projections in the DFT code, Au's d orbitals hold 9.53 electrons, and dxy + dx²−y² − (dxz + dyz)/2 − dz² is −0.03, with z along the axis of Vzz. These counts move charge from anions to cations, so they compare only between sites with like neighbours, and to about 0.03 electron. A positive imbalance makes Vzz more positive, but uneven p orbitals, which aren't counted, often outweigh it.", "The gradient at Au is less sure than the known error says. Those of linear gold(I) were 11 to 38% too small, and those of square-planar gold(III) up to 1.9 mm/s off, most of all where the measured one is near zero.", "At Y1, Y2 and Ga, a coarser mesh of k-points may change the gradient by up to a quarter, or by 0.04 × 10²¹ V/m² where it is small.", "Where the asymmetry is near 1, Vzz's sign and axis say little."]}, "run_times": {"this_property": ["r²SCAN single point with electric field gradients (4 atoms, 10,200 k-points): 3.4 min on 4 vCPUs (Intel Xeon).", "r²SCAN single point with electric field gradients on a coarser k-mesh as a check (4 atoms, 3,900 k-points): 94 s on 4 vCPUs (Intel Xeon).", "r²SCAN single point (4 atoms, 2,160 k-points): 63 s on 4 vCPUs (AMD EPYC).", "Together these used 24 vCPU-minutes."]}}